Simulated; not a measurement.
{"formula": "C2H8N4O4Se", "space_group": "P-1", "property": "band gap", "method": {"name": "HSE06, without phonons or spin–orbit coupling, but for the values that name the coupling", "program": "dft", "known_error": "In our tests on crystals of molecules or rare-gas atoms, HSE06's gap was 2 to 4.6 eV narrower than our G₀W₀'s and 3.8 narrower than one measured band gap, though 0.3 above one edge of absorption."}, "notes": ["HSE06's band edges were sought on its k-mesh, at points where the ground state's bands lie at or near their edges, and where its own levels pointed to a narrower gap. So a place that symmetry doesn't fix is usually taken from those bands, and is only rough.", "Coordinates of k are in the reciprocal axes of the conventional cell."], "structure": {"cell": {"a": 6.687, "b": 7.603, "c": 8.024, "alpha": 65.36, "beta": 80.52, "gamma": 71.7}, "sites": [["C", "2i", 0.0351, 0.4467, 0.3062], ["C", "2i", 0.2218, 0.7299, 0.5057], ["H", "2i", 0.0536, 0.3229, 0.9461], ["H", "2i", 0.0573, 0.1592, 0.6138], ["H", "2i", 0.1439, 0.9614, 0.2638], ["H", "2i", 0.1993, 0.6307, 0.1287], ["H", "2i", 0.2798, 0.496, 0.7534], ["H", "2i", 0.3053, 0.0469, 0.934], ["H", "2i", 0.4781, 0.8246, 0.371], ["H", "2i", 0.5265, 0.6434, 0.5879], ["O", "2i", 0.1727, 0.3524, 0.4213], ["O", "2i", 0.2662, 0.138, 0.0918], ["O", "2i", 0.3245, 0.9926, 0.8356], ["O", "2i", 0.4839, 0.6448, 0.1182], ["N", "2i", 0.0654, 0.5877, 0.1427], ["N", "2i", 0.0911, 0.854, 0.3737], ["N", "2i", 0.1615, 0.5915, 0.663], ["N", "2i", 0.4194, 0.7386, 0.4914], ["Se", "2i", 0.46, 0.2315, 0.1028]], "relaxed_in": "r²SCAN+rVV10", "starting_structure": "a measured one from the Crystallography Open Database"}, "values": {"band_gap_eV": 5.78, "gap_type": "indirect", "valence_top_at": "zone-boundary point k = (0, 0.5, 0.5)", "conduction_bottom_at": "near k = (0.44, 0.04, 0.13)", "least_direct_gap_eV": 5.96, "least_direct_gap_at": "near k = (0.34, 0.45, 0.39)", "band_gap_with_spin_orbit_eV": 5.78}, "ground_state": {"method": "r²SCAN+rVV10", "program": "dft", "energy_above_hull_meV_per_atom": 121, "band_gap_eV": 4.74, "magnetic_order": "none"}, "notes_on_the_results": {"notes": ["Spin–orbit coupling doesn't change the gap in r²SCAN on this structure, and so is taken not to change HSE06's.", "The remaining notes are on the crystal's structure and ground state.", "Its volume ends 6% smaller than in the measured structure from which it began. The calculation leaves out thermal and zero-point expansion."]}, "run_times": {"this_property": ["HSE06 single point with band energies (38 atoms, 18 k-points, bands at 8 k-points): 21 s on 16 vCPUs (AMD EPYC).", "r²SCAN single point, 2 runs (38 atoms): 9 s (36 k-points) and 19 s (120 k-points) on 16 vCPUs.", "r²SCAN single point with band energies, 3 runs (38 atoms, 36 k-points): from 6 s (bands at 15 k-points) to 13 s (bands at 67 k-points) on 16 vCPUs (AMD EPYC), summing to 31 s.", "r²SCAN+SOC single point with band energies (38 atoms, 36 k-points, with a search for the band edges over many further k-points): 21 s on 16 vCPUs (AMD EPYC).", "Together these used 27 vCPU-minutes.", "Of these, the runs added for a study of the band edges with spin–orbit coupling (methods run: r²SCAN, r²SCAN+SOC) used 21 vCPU-minutes.", "A calculation may also rest on runs that weren't added for it."]}}